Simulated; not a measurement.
{"step": "SiH3CH3* → CH3* + SiH3*", "covered_by": "Br*, 8 in the cell, or 6.4 a nm²", "face": "tetragonal WSi₂(112)", "about": "Part of a network of reactions for the thermal atomic layer deposition of WSi2 on itself. The slab was cut from the crystal at rev-vdW-DF2's lattice (a = 3.226, c = 7.858 Å), and is 8.4 Å thick, with its lowest 57% of atoms held and Si outermost. In rev-vdW-DF2 it had the lowest surface energy of 19 endings of 9 low-index faces that aren't polar, each in its smallest cell, at chemical potentials midway between those of the film's equilibria with its two neighbouring solids. In rev-vdW-DF2's tests of this slab with Cl, CO and an adatom, a finer k-mesh than the energies' moved an energy of adsorption by up to 0.005 eV (0.3%), a wider cell (where the site was the same) by 0.04 eV (2.4%), and more held layers by 0.09 eV (5.5%), where the percentages are of those energies' mean size. Its outer atoms shift off their symmetric places, in patterns that lie within 0.02 eV a cell of one another. The film is taken to be this form of the crystal, though it may grow in another, or be amorphous.", "method": "Plane-wave PAW DFT in our DFT code. rev-vdW-DF2 made the structures and vibrations, from starts that learned potentials proposed, and r²SCAN+rVV10, optB88-vdW and RPBE are single points on those structures. optB88-vdW is close kin to rev-vdW-DF2, so their agreement shows little. RPBE has no dispersion, so it binds large fragments too weakly, to the slab and to each other. A star marks what is adsorbed. Energies are electronic, with no zero-point energy unless they say so. PET-MAD ran with D3 dispersion. The slab is W24Si60, with its lowest 48 atoms held, in a cell of 1.24 nm² by 27.5 Å, with a dipole correction. Its k-mesh is 2×2 shifted for structures and 3×3 for energies, which are extrapolated from a Gaussian smearing of 0.2 eV. Each energy had a search for lower electronic states. rev-vdW-DF2's also tested for a magnet, and the other methods have spin only where it found one. In a bond or a structure the slab's atoms are marked (s) and the layer's (l), and z is from the slab's highest atom under the layer alone. Atoms count as bonded within 1.22 times the sum of their covalent radii plus 0.1 Å, and hollows of different stacking aren't told apart. Wavenumbers are with the slab held still, so by the reduced mass the stretch of a bond to one of its atoms is too low, by up to about half where that atom is much the lighter. The layer is held still too, so the stretch of a heavy atom's bond to one of its light atoms can be several times too low. The layer's copies are spectators, and whatever the equation names is added to them. Every structure has that same count, which stay whole on the slab but are arranged anew, and its energy is taken against the layer alone, as its own search arranged it, which needn't be the lowest way. What is added can squeeze the spectators into the rest of a small cell, which can cost more than on a wide face at this coverage. Only a metal atom that is added, bare or in a complex, may bond to spectators, and not if one of its ligands is their like. Any other bond to one counts as another species, and so as another step. Whether such a layer would form, or last at a process's temperature, isn't tested here. Each reactant and product is at its lowest found, in a cell of its own with the whole layer. But SiH3CH3* was sought by landing the free molecule, so a lower form may lie behind a barrier. A path may pass through such a form, and the values still count from the given one.", "the_layer_alone_in_rev-vdW-DF2": {"copies_by_their_bonds": {"Br to 1 Si": 6, "Br to 1 Si and 1 W": 2}, "it_rebuilds_the_face": "It moves atoms of the slab by up to about 0.9 Å."}, "search": "The learned potential PET-MAD began 18 scans and 40 guesses with the bonds half made, tried tops in 112 further arrangements of the spectators, and refined the lowest. DFT tried 2 of its lowest paths, and a lower one may exist. Moves between sites, of the spectators too, are taken to be faster than the step.", "known_errors": ["Against 15 barriers of small molecules on Ru, Rh, Ir and NiAl, derived from measurements (three are those of functionals that match molecular beams, one of them RPBE), the mean absolute error was 0.41 eV (46% of the mean size) in rev-vdW-DF2, 0.50 (55%) in r²SCAN+rVV10, 0.35 (39%) in optB88-vdW and 0.16 (18%) in RPBE. On average rev-vdW-DF2 put the 7 from the gas 0.56 eV (77%) too low, the 5 splittings on the surface 0.29 eV (31%) too low and the 3 recombinations 0.28 eV (22%) too high. In rev-vdW-DF2, 29 differences between them of over 0.2 eV (0.87 on average) were 58% off, and 86% had the right sign. So rev-vdW-DF2 missed our pass mark (0.2 eV and 25%, with differences under 50% off and 85% right in sign). RPBE met it. Trends between faces are barely tested. No measured case had a halogen, a precursor or a large ligand, or was on Mo or a silicide.", "That check is of clean faces. Among spectators only two values were checked, water's binding among O on Ru and CO's barrier to burning among O on Rh (with 0.44 of a layer, against the measured 0.5), and the mean absolute error was 0.18 eV (20% of the mean size) in rev-vdW-DF2, 0.33 (37%) in r²SCAN+rVV10, 0.18 (21%) in optB88-vdW and 0.27 (30%) in RPBE. These are too few for a pass.", "A lower arrangement may exist. A fragment that is no step's reactant has seldom had such a start.", "Of 161 random states and tops on covered faces, a search twice as long from another seed found one lower by over 0.1 eV for 29 (18%), by 1.12 eV at most, and only a higher one for 25. It found one for 1 of the 2 that had none.", "In 14 random cases with no spin in the narrower cells, VASP's r²SCAN+rVV10 gave the saddles' heights over their two ends within 0.008 eV of this program's on average (1.0% of their mean size), and 0.04 eV at worst."], "outcome": "On the lowest proposed path DFT couldn't converge this step's saddle, so the barrier is only an estimate, which may be too high or too low. The top is no stationary point: DFT relaxed it with its reacting coordinates held where PET-MAD's path was highest, and with springs on any other bond within the adsorbate that was about to part. ", "top_above_the_reactants_eV": {"clean": {"rev-vdW-DF2": 1.21, "r²SCAN+rVV10": 1.19, "optB88-vdW": 1.32, "RPBE": 1.45}}, "top_above_the_free_molecule_eV": {"clean": {"rev-vdW-DF2": 0.9, "r²SCAN+rVV10": 0.87, "optB88-vdW": 0.95, "RPBE": 1.6}}, "top_above_the_products_eV": {"clean": {"rev-vdW-DF2": 2.41, "r²SCAN+rVV10": 2.55, "optB88-vdW": 2.49, "RPBE": 2.64}}, "reaction_energy_eV": {"covered": {"rev-vdW-DF2": 0.01, "r²SCAN+rVV10": -0.14, "optB88-vdW": 0.1, "RPBE": 1.17, "range": "1.31 eV, 369% of their mean size (0.24 eV without RPBE)", "signs": "differ"}, "clean": {"rev-vdW-DF2": -1.2, "r²SCAN+rVV10": -1.36, "optB88-vdW": -1.17, "RPBE": -1.19}}, "in_rev-vdW-DF2": {"apart": {"SiH3CH3*": "it lies clear of the slab", "CH3*": "C to 1 Si", "SiH3*": "Si to 3 Si and 1 W; H to 1 Si"}, "at_the_top": {"bonds_to_the_slab_Å": {"C1–Si(s)": [1.97], "Si5–Si(s)": [2.5]}, "own_bonds_Å": {"C1–H2": 1.1, "C1–H3": 1.09, "C1–H4": 1.1, "Si5–H6": 1.5, "Si5–H7": 1.5, "Si5–H8": 1.48}, "bader_charge_e": -0.55, "bader_charges_e": {"C1": -0.67, "H2": 0.03, "H3": 0.01, "H4": 0.03, "Si5": 1.99, "H6": -0.63, "H7": -0.66, "H8": -0.65}, "work_function_eV": {"the_layer_alone": 5.37, "with_it": 5.18}, "wavenumbers_cm-1": "139 166 181 210 229 277 326 439 462 622 704 728 776 841 920 1170 1358 1393 2110 2124 2203 2929 3005 3096", "to_the_nearest_spectators_Å": ["H3–Br(l) 2.62", "H7–Br(l) 2.74", "H3–Br(l) 2.88"]}}, "notes": ["In RPBE the reactant lies above the free molecule at this structure, so barriers and rates from that state mean little there."], "doubts": ["Some of these results are doubtful; see the notes after them."], "notes_on_the_results": {"doubts": ["SiH3CH3*, with the layer, moves an atom of the slab by about 0.96 Å, so it doesn't simply lie on the face as that was cut.", "CH3*, with the layer, moves an atom of the slab by about 1.23 Å, so it doesn't simply lie on the face as that was cut.", "SiH3*, with the layer, moves an atom of the slab by about 1.2 Å, so it doesn't simply lie on the face as that was cut.", "In rev-vdW-DF2 2 of 3 starts of SiH3* on the clean face didn't stay as they were. The lowest of those became SiH2* + H*, 0.44 eV below the given state, which may be short-lived."]}, "run_times": ["a search for a fragment's layers with the learned potential PET-MAD (100 atoms): 1,198 s on 16 vCPUs (AMD EPYC).", "anneals by molecular dynamics, and relaxations with a learned potential, and not DFT (92 atoms): 98 s on one shared H100.", "relaxations with a learned potential, and not DFT (92 atoms): 2 s on one shared H100.", "rev-vdW-DF2 relaxation of a slab in our DFT code, 5 runs (92 atoms): 66 to 101 s each on 16 vCPUs (AMD EPYC).", "rev-vdW-DF2 single point on a slab in our DFT code, with a search for lower electronic states, 4 runs (92 to 100 atoms): 29 to 335 s each on 16 vCPUs (AMD EPYC, Intel Xeon).", "a search for a fragment's poses with the learned potential PET-MAD (92 atoms): 195 s on 16 vCPUs (AMD EPYC).", "a search for a step's saddles with the learned potential PET-MAD, 2 runs (92 to 100 atoms): 1,506 to 2,178 s each on 16 vCPUs (AMD EPYC, Intel Xeon).", "a search for a fragment's poses among spectators with the learned potential PET-MAD (100 atoms): 473 s on 16 vCPUs (Intel Xeon).", "rev-vdW-DF2 search for a saddle and its ends in our DFT code, with the learned potential PET-MAD choosing the steps (100 atoms): 4,408 s on 16 vCPUs (AMD EPYC).", "r²SCAN+rVV10 single point on a slab in our DFT code, with a search for lower electronic states, 2 runs (92 to 100 atoms): 183 to 214 s each on 16 vCPUs (AMD EPYC, Intel Xeon).", "optB88-vdW single point on a slab in our DFT code, with a search for lower electronic states, 2 runs (92 to 100 atoms): 51 to 75 s each on 16 vCPUs (AMD EPYC, Intel Xeon).", "RPBE single point on a slab in our DFT code, with a search for lower electronic states, 2 runs (92 to 100 atoms): 28 to 48 s each on 16 vCPUs (AMD EPYC, Intel Xeon).", "rev-vdW-DF2 force constants of an adsorbate by finite differences in our DFT code, 2 runs (100 atoms): 719 to 734 s each on 16 vCPUs (Intel Xeon)."]}